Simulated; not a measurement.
{"fragment": "Mo(CH3NCH2)(N(CH3)2)3", "formula": "MoC8H23N4", "face": "Mo(110)", "about": "Part of a network of reactions for the thermal atomic layer deposition of Mo on itself. The slab was cut from the crystal at rev-vdW-DF2's lattice (a = 3.149 Å), and is 6.7 Å thick, with its lowest 50% of atoms held. In rev-vdW-DF2's tests of this slab with Cl, CO and an adatom, a finer k-mesh than the energies' moved an energy of adsorption by up to 0.03 eV (1.5%), a wider cell (where the site was the same) by 0.02 eV (0.8%), and more held layers by 0.02 eV (0.9%), where the percentages are of those energies' mean size. ", "method": "Plane-wave PAW DFT. rev-vdW-DF2 made the structures and vibrations, from starts that learned potentials proposed, and r²SCAN+rVV10, optB88-vdW and RPBE are single points on those structures. optB88-vdW is close kin to rev-vdW-DF2, so their agreement shows little, and RPBE has no dispersion, so it binds large fragments too weakly. A star marks what is adsorbed. Each fragment is alone in its cell on a clean face, where a film that grows is crowded and rough. Energies are electronic, with no zero-point energy unless they say so. The slab is Mo100, with its lowest 50 atoms held, in a cell of 1.75 nm² by 25 Å, with a dipole correction. Its k-mesh is 2×2 shifted for structures and 3×3 for energies, which are extrapolated from a Gaussian smearing of 0.2 eV. Each energy had a search for lower electronic states. rev-vdW-DF2's also tested for a magnet, and the other methods have spin only where it found one. Free molecules and solids were relaxed in rev-vdW-DF2 too, in cells and meshes of their own, and each method has one cutoff for them and the slab. Atoms count as bonded within 1.22 times the sum of their covalent radii plus 0.1 Å, and hollows of different stacking aren't told apart. Wavenumbers are with the slab held still, so by the reduced mass the stretch of a bond to one of its atoms is too low, by up to about half where that atom is much the lighter.", "search": "The learned potential PET-MAD relaxed 112 starts, which were made by docking it at random sites. It then tried 96 changes to the lowest. Another learned potential relaxed 144 more starts. DFT relaxed 4 of the proposed structures.", "known_errors": ["Against 9 binding energies of H, O and small molecules on Ru, Rh and Ir, derived from measurements, the mean absolute error was 0.33 eV (29% of the mean size) in rev-vdW-DF2, 0.49 (43%) in r²SCAN+rVV10, 0.33 (29%) in optB88-vdW and 0.29 (25%) in RPBE. In rev-vdW-DF2, all of them were too strong. RPBE's error is mostly that of NH₃ and two alkanes, which it binds too weakly or not at all. In rev-vdW-DF2, 7 differences between them of over 0.2 eV (0.61 on average) were 25% off, and 100% had the right sign. So rev-vdW-DF2 missed our pass mark (0.2 eV and 25%, with differences under 50% off and 85% right in sign). Trends between faces are barely tested. No measured case had a halogen, a precursor or a large ligand, or was on Mo or a compound.", "In all 26 whole reactions that were checked against tabulated enthalpies (of metal halides, carbonyls and RuO₄), all four methods put the way from the gaseous precursor to the film too far uphill, by a mean 1.6 to 1.9 eV a molecule (47% to 57% of the mean size). Their spread doesn't show this error, and how it's shared among the steps is unknown.", "A random 75 early fragments were searched again, about three times as hard and from another seed. In rev-vdW-DF2 that found a state over 0.1 eV lower (3% of a mean formation energy) in 6 of them, by at most 0.8 eV. The larger ones among them had had about 50 to 65 starts on PET-MAD, where later ones have 112."], "first_starts_that_became_something_else_on_PET-MAD": {"Mo(N(CH3)2)3* + CH3NCH2*": 16, "Mo(CH3NCH2)(N(CH3)2)2* + N(CH3)2*": 12, "Mo(N(CH3)2)3(CH3NCH)* + H*": 6, "Mo(CH3NCH2)(N(CH3)2)* + 2 N(CH3)2*": 2, "others": 1}, "formation_energy_eV": {"reaction": "Mo(solid) + 8 CH4(g) + 4 NH3(g) → Mo(CH3NCH2)(N(CH3)2)3* + 10.5 H2(g)", "rev-vdW-DF2": 4.69, "r²SCAN+rVV10": 5.35, "optB88-vdW": 4.45, "RPBE": 9.92, "range": "5.47 eV, 90% of their mean size (0.90 eV without RPBE)", "signs": "agree"}, "in_rev-vdW-DF2": {"bonded": "Mo to 4 Mo; C to 3 Mo; H to 1 Mo; N to 1 Mo (×3); C to 1 Mo", "bonds_to_the_slab_Å": {"Mo1–Mo(s)": [2.49, 2.89, 3.01, 3.05], "C2–Mo(s)": [2.34, 2.37, 2.37], "H4–Mo(s)": [2.11], "N5–Mo(s)": [2.15], "N14–Mo(s)": [2.17], "N32–Mo(s)": [2.19], "C33–Mo(s)": [2.68]}, "own_bonds_Å": {"C2–H4": 1.14, "Mo1–N5": 2.19, "C2–N5": 1.45, "N5–C6": 1.48, "Mo1–N14": 2.37, "C10–N14": 1.47, "N14–C15": 1.48, "Mo1–N23": 2.0, "C19–N23": 1.46, "N23–C24": 1.44, "Mo1–N32": 2.21, "C28–N32": 1.48, "N32–C33": 1.47}, "bader_charge_e": -1.25, "bader_charges_e": {"Mo1": 1.15, "C2": -0.13, "N5": -1.07, "C6": 0.31, "C10": 0.3, "N14": -1.08, "C15": 0.29, "C19": 0.32, "N23": -1.05, "C24": 0.34, "C28": 0.29, "N32": -1.09, "C33": 0.23}, "work_function_eV": {"clean": 4.84, "with_it": 3.65}, "d_band_centre_of_the_bonded_atoms_when_clean_eV": -0.2, "largest_move_of_a_slab_atom_Å": 0.22, "wavenumbers_cm-1": "45 67 74 89 92 110 122 125 148 162 168 179 185 194 199 212 222 229 243 252 260 273 275 301 315 327 342 345 359 371 397 436 443 461 504 510 532 540 606 868 886 897 909 978 983 1027 1028 1033 1042 1050 1068 1076 1077 1092 1096 1096 1103 1133 1135 1152 1163 1204 1217 1271 1328 1337 1371 1375 1379 1380 1389 1394 1397 1400 1408 1412 1415 1424 1425 1434 1438 1448 1454 1460 1466 2506 2539 2617 2762 2836 2839 2849 2850 2869 2870 2871 2886 2888 2891 2899 2923 2923 2924 2954 2971 2999 3050 3065", "poses_and_their_eV_above_it_on_the_structures_mesh": [["Mo to 4 Mo; C to 3 Mo; H to 1 Mo; N to 1 Mo (×3); C to 1 Mo", 0.0], ["Mo to 4 Mo; C to 3 Mo; H to 1 Mo (×2); N to 1 Mo (×3)", 0.01], ["Mo to 4 Mo; C to 3 Mo; H to 1 Mo; N to 1 Mo (×3); C to 1 Mo (×2)", 0.13]], "structure_Å": "Mo1 0.00 0.00 2.21; C2 1.59 -2.70 1.72; H3 2.41 -3.36 2.14; H4 0.62 -3.19 2.06; N5 1.72 -1.36 2.26; C6 2.50 -1.38 3.51; H7 2.06 -2.12 4.20; H8 3.55 -1.67 3.31; H9 2.49 -0.40 4.00; C10 -3.08 0.46 2.75; H11 -3.01 -0.55 2.29; H12 -3.11 0.29 3.85; H13 -4.06 0.92 2.48; N14 -1.96 1.32 2.35; C15 -2.15 2.55 3.16; H16 -1.61 3.41 2.74; H17 -1.84 2.40 4.21; H18 -3.22 2.83 3.15; C19 -0.68 -0.52 4.88; H20 -0.21 0.48 4.78; H21 -1.65 -0.38 5.39; H22 -0.03 -1.12 5.56; N23 -0.84 -1.17 3.59; C24 -1.48 -2.46 3.72; H25 -2.50 -2.36 4.16; H26 -1.59 -2.94 2.73; H27 -0.91 -3.14 4.38; C28 1.07 2.85 2.98; H29 0.12 3.22 2.61; H30 1.82 3.65 2.85; H31 0.99 2.64 4.07; N32 1.49 1.64 2.24; C33 2.91 1.49 2.54; H34 3.49 2.36 2.09; H35 3.32 0.53 2.17; H36 3.15 1.57 3.62; Mo(s) -0.76 -0.98 0.05; Mo(s) -1.65 1.54 0.22; Mo(s) 2.01 -1.02 0.16; Mo(s) 1.09 1.64 0.09; Mo(s) 0.17 -3.55 0.02; Mo(s) 2.96 -3.62 0.01; Mo(s) 3.86 1.55 0.03"}, "run_times": ["a search for a fragment's poses with the learned potential PET-MAD (136 atoms): 1,553 s on 16 vCPUs (AMD EPYC).", "relaxations with a learned potential, and not DFT (136 atoms): 18 s on one shared H100.", "rev-vdW-DF2 relaxation of a slab, 5 runs (100 to 136 atoms): 112 to 885 s each on 16 vCPUs (AMD EPYC).", "rev-vdW-DF2 single point on a slab, with a search for lower electronic states, 4 runs (100 to 136 atoms): 64 to 948 s each on 16 vCPUs (AMD EPYC).", "r²SCAN+rVV10 single point on a slab, with a search for lower electronic states, 2 runs (100 to 136 atoms): 253 to 368 s each on 16 vCPUs (AMD EPYC).", "optB88-vdW single point on a slab, with a search for lower electronic states, 2 runs (100 to 136 atoms): 78 to 186 s each on 16 vCPUs (AMD EPYC).", "RPBE single point on a slab, with a search for lower electronic states, 2 runs (100 to 136 atoms): 63 to 117 s each on 16 vCPUs (AMD EPYC).", "rev-vdW-DF2 force constants of an adsorbate by finite differences in the DFT code, 6 runs (136 atoms): 1,458 to 1,986 s each on 16 vCPUs (AMD EPYC)."]}